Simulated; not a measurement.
{"material": "amorphous SiO₂/largely crystalline HfO₂ with an oxide layer of Y, at 10.9×10¹⁴ cations/cm²", "family": "thinner and thicker dipole layers between amorphous silica and largely crystalline hafnia", "design": {"dopant": "Y", "codopant": null, "share": 50, "cations": 12}, "added_cations_1e14_per_cm2": {"Y": 10.88}, "method": "Learned potentials made this structure. NEP89 quenched the two films, and PET-MAD relaxed them, and then, with every mass set to 25 u, melted the middle of the stack at 5000 K, held it at 3200 K for 4.5 ps, cooled it to 1400 K in 9 ps and then to 100 K, and relaxed it. r²SCAN at 500 eV (PAW, Γ point, dipole correction) then relaxed it for up to 12 steps, towards 0.12 eV/Å. Atoms tagged 0 stayed where the potentials put them, and those tagged 2 moved as one body. The undoped stacks' and crystalline oxides' values were calculated beforehand in the DFT code, with the same PAW files. A threshold shift is the vacuum step of a blank, which is the same stack with a layer of HfO₂, less this stack's. The blank's layer has as many cations as this one. What HSE06 adds to the blank is taken from a blank with eight. No cell was tested for whether bonds still join the silica to the hafnia.", "check_against_measurements": "At this dose the method failed its check. With La, Al and Y, mean shifts from the blank were 0.37 V off, where predicting no shift gives 0.29, though the three came out in the measured order. From the stack with no layer, which wasn't the check's zero, they were 0.20 V off. The measured values were interpolated or scaled from other doses, and the other elements and quantities are unchecked at this one. Measured with Y alone, in other stacks: −0.14 V for 0.1 nm of its oxide, and −0.22 V for 0.7 nm (Zheng et al., IEEE Transactions on Electron Devices, 2022).", "limits": "There is no silicon channel, gate metal or fixed charge, and the layer was put at the interface by hand. The potentials have no explicit long-range electrostatics. PET-MAD's energies favour large dipoles more than r²SCAN's do, so it probably exaggerates differences between layers. The slab's free faces can set its gap. The melt's height is fixed by an assumed volume for each oxide, which the added thickness mostly repeats.", "note": "This is one small glass. Its step scatters from glass to glass by 0.6 to 1.2 V, depending on the layer, so only the mean of many is a prediction. A state's shares are as the DFT code divides it among the atoms, and another division would give other shares.", "zero_of_the_shifts": "The blank only adds HfO₂ to HfO₂, which should shift nothing, yet its vacuum step lies 0.41 ± 0.05 V from that of the stack with no layer, for an unknown cause. So the zero of these shifts is unsure by about that much, and those from the blank were mostly more negative than the measured ones.", "threshold_shift_of_all_cells_V": {"mean": -0.667, "standard_error": 0.079, "cells": 128, "mean_from_the_stack_with_no_layer": -0.257}, "r2SCAN": {"vacuum_step_hafnia_less_silica_eV": -1.755, "slab_gap_eV": 3.474, "highest_filled_state_shares": {"O": 0.94, "Si": 0.01, "Hf": 0.01, "Y": 0.04}, "lowest_empty_state_shares": {"O": 0.4, "Si": 0.0, "Hf": 0.6, "Y": 0.0}, "threshold_shift_V": 0.0, "largest_force_left_eV_per_angstrom": 0.117, "dopants": {"Y": {"effective_coordination_number": 5.28, "oxygen_bond_angstrom": 2.28, "share_of_its_oxygens_on_Si": 0.42, "share_of_its_oxygens_on_Hf": 0.5}}, "Si_O_Si_bridges": 41, "oxygens_on_one_Si": 14, "O_O_bonds": 0}, "structure_from_the_learned_potentials": {"cell_angstrom": [10.5, 10.5, 31.0], "elements": "O Si O Si O O O O O O Si O Si O O O O Si O Si O O O Si O O Si O O O O Si Si Si O O Si O Si O O O O O O O Si Si Si O Si O Si Si O Si O O O O Si O Si Si O O O O O O Si O O Hf O O Hf Hf Hf Hf O Hf O O Hf O Hf Hf Hf Hf O Hf O O O Hf O O Hf Hf O O O O O O O O O O O Hf Hf O O O O O Hf O Hf Hf O Hf Hf O O O Hf O O O O O O O Hf O O O O O O O Y O O O Y Y Y O Y O O O Y O Y O O Y O O Y O O Y Y Y O O O O", "tags": "011100111010010010100100011001100000111000110001110100000111101111111011211212222112122221111221122112222122121211212221211211122221121111121211111111111111111111111111111111", "positions_angstrom": [[3.092, 1.121, 7.808], [0.582, 9.461, 10.73], [5.267, 5.631, 10.085], [7.11, 8.175, 11.266], [2.183, 6.984, 6.017], [3.866, 6.94, 8.057], [2.05, 2.166, 9.886], [1.065, 8.726, 12.06], [2.734, 1.56, 12.438], [9.058, 6.115, 8.726], [2.612, 2.719, 11.314], [5.565, 9.463, 7.649], [1.804, 0.98, 8.773], [1.606, 3.929, 11.726], [3.583, 2.873, 5.994], [0.832, 9.074, 6.655], [8.041, 1.424, 10.431], [8.568, 6.41, 7.215], [10.102, 8.404, 9.883], [7.041, 9.083, 8.211], [3.903, 4.361, 8.291], [1.666, 5.27, 17.673], [1.005, 6.893, 8.328], [4.42, 4.039, 6.777], [9.868, 6.897, 6.326], [7.938, 6.771, 11.211], [8.628, 0.504, 11.64], [9.535, 0.22, 5.647], [8.294, 2.97, 8.276], [1.855, 8.189, 15.458], [5.891, 7.938, 12.306], [8.001, 0.454, 6.18], [0.483, 0.132, 6.382], [3.167, 1.306, 6.203], [6.786, 10.088, 5.442], [8.024, 4.979, 6.593], [0.153, 1.216, 17.049], [6.347, 4.764, 12.178], [7.965, 5.251, 11.863], [7.524, 7.674, 7.457], [7.779, 2.079, 6.001], [0.487, 0.898, 7.829], [6.88, 8.756, 9.773], [8.768, 5.356, 13.228], [7.997, 10.326, 7.709], [5.934, 3.531, 6.983], [3.774, 6.914, 6.413], [7.853, 2.92, 9.858], [3.617, 1.367, 13.838], [0.328, 6.072, 10.861], [7.532, 3.424, 6.925], [4.08, 3.495, 11.282], [3.947, 5.738, 9.164], [5.308, 9.598, 6.052], [4.627, 8.132, 5.701], [0.841, 7.464, 6.804], [4.285, 0.281, 5.635], [6.256, 3.189, 9.946], [10.122, 0.2, 11.16], [1.695, 10.114, 9.703], [3.131, 9.205, 15.456], [4.343, 5.45, 5.949], [10.343, 6.841, 9.49], [5.459, 4.21, 10.883], [8.488, 4.113, 10.796], [2.385, 6.228, 12.765], [2.877, 0.21, 14.816], [2.734, 5.827, 10.176], [10.378, 3.044, 19.64], [1.712, 0.873, 5.57], [1.781, 5.52, 11.43], [8.488, 1.276, 13.018], [3.678, 3.187, 23.552], [6.521, 8.477, 19.996], [2.572, 4.938, 21.876], [8.878, 8.434, 25.506], [1.253, 8.601, 19.985], [10.175, 3.182, 25.134], [2.264, 8.435, 24.033], [4.927, 3.183, 25.136], [6.398, 10.183, 23.744], [6.566, 1.3, 19.913], [7.664, 3.408, 15.884], [8.927, 6.682, 23.548], [9.114, 10.23, 21.436], [8.878, 1.436, 25.506], [10.175, 6.682, 25.134], [10.176, 10.182, 25.135], [7.512, 1.433, 24.03], [0.452, 6.64, 16.851], [3.461, 2.725, 17.145], [3.769, 3.177, 21.507], [9.112, 1.208, 17.715], [8.927, 10.182, 23.549], [3.629, 8.436, 25.509], [6.516, 5.165, 19.877], [7.825, 10.171, 19.838], [3.628, 4.94, 25.51], [2.262, 4.936, 24.034], [3.813, 6.743, 21.326], [5.245, 10.153, 19.728], [0.819, 4.933, 25.556], [3.628, 1.436, 25.509], [8.878, 4.935, 25.507], [1.15, 6.685, 23.745], [7.798, 6.717, 19.937], [8.928, 3.183, 23.548], [6.072, 8.432, 25.554], [10.196, 5.074, 21.186], [6.4, 3.182, 23.745], [10.314, 8.185, 21.328], [4.926, 10.182, 25.135], [1.159, 1.453, 20.22], [7.78, 8.503, 21.86], [6.071, 1.433, 25.557], [4.974, 4.77, 21.085], [1.149, 3.183, 23.747], [1.15, 10.185, 23.746], [7.513, 4.933, 24.031], [7.772, 1.433, 21.785], [2.262, 1.434, 24.034], [9.03, 6.659, 21.516], [0.138, 2.707, 16.323], [7.512, 8.434, 24.031], [3.946, 10.147, 21.431], [2.554, 8.516, 21.868], [5.062, 8.412, 21.572], [3.678, 10.184, 23.55], [4.926, 6.682, 25.134], [6.398, 6.683, 23.744], [3.678, 6.686, 23.55], [7.714, 4.915, 21.888], [2.631, 2.953, 19.896], [0.82, 8.433, 25.558], [7.63, 3.285, 19.814], [6.831, 8.341, 17.954], [9.095, 3.242, 21.366], [5.055, 1.62, 21.251], [2.385, 6.852, 19.93], [0.82, 1.432, 25.558], [0.288, 8.104, 18.293], [6.071, 4.932, 25.556], [5.178, 6.846, 19.608], [2.62, 10.251, 19.885], [5.334, 3.458, 16.465], [10.268, 1.562, 21.728], [9.362, 5.489, 17.331], [2.521, 1.382, 21.924], [3.714, 0.788, 18.036], [8.834, 3.448, 17.826], [8.714, 9.268, 17.013], [4.33, 8.444, 14.599], [8.317, 5.697, 15.305], [0.036, 10.276, 20.017], [5.096, 0.793, 13.553], [1.373, 1.064, 18.084], [2.159, 3.986, 15.86], [3.774, 9.342, 16.955], [6.226, 9.58, 13.89], [6.433, 6.763, 15.196], [10.358, 0.11, 15.907], [5.275, 7.02, 17.1], [9.484, 7.647, 15.61], [7.525, 10.252, 15.485], [0.694, 7.446, 13.761], [6.201, 4.99, 17.912], [0.734, 5.631, 15.103], [4.663, 6.423, 13.789], [8.682, 1.53, 15.073], [1.425, 4.806, 19.777], [4.159, 5.368, 15.712], [5.812, 1.869, 18.181], [7.83, 9.533, 11.97], [3.678, 2.82, 14.549]]}, "structure_after_r2SCAN": {"cell_angstrom": [10.5, 10.5, 31.0], "elements": "O Si O Si O O O O O O Si O Si O O O O Si O Si O O O Si O O Si O O O O Si Si Si O O Si O Si O O O O O O O Si Si Si O Si O Si Si O Si O O O O Si O Si Si O O O O O O Si O O Hf O O Hf Hf Hf Hf O Hf O O Hf O Hf Hf Hf Hf O Hf O O O Hf O O Hf Hf O O O O O O O O O O O Hf Hf O O O O O Hf O Hf Hf O Hf Hf O O O Hf O O O O O O O Hf O O O O O O O Y O O O Y Y Y O Y O O O Y O Y O O Y O O Y O O Y Y Y O O O O", "tags": "011100111010010010100100011001100000111000110001110100000111101111111011211212222112122221111221122112222122121211212221211211122221121111121211111111111111111111111111111111", "positions_angstrom": [[3.092, 1.121, 7.808], [0.606, 9.47, 10.633], [5.254, 5.623, 10.096], [7.104, 8.194, 11.223], [2.183, 6.984, 6.017], [3.866, 6.94, 8.057], [2.006, 2.169, 9.88], [1.181, 8.743, 11.913], [2.68, 1.576, 12.422], [9.058, 6.115, 8.726], [2.572, 2.731, 11.294], [5.565, 9.463, 7.649], [1.804, 0.98, 8.773], [1.558, 3.935, 11.715], [3.583, 2.873, 5.994], [0.832, 9.074, 6.655], [8.014, 1.346, 10.293], [8.568, 6.41, 7.215], [10.082, 8.418, 9.838], [7.041, 9.083, 8.211], [3.903, 4.361, 8.291], [1.637, 5.639, 17.336], [1.005, 6.893, 8.328], [4.42, 4.039, 6.777], [9.868, 6.897, 6.326], [7.885, 6.767, 11.14], [8.632, 0.487, 11.529], [9.535, 0.22, 5.647], [8.294, 2.97, 8.276], [1.611, 8.429, 15.21], [5.818, 8.007, 12.164], [8.001, 0.454, 6.18], [0.483, 0.132, 6.382], [3.167, 1.306, 6.203], [6.786, 10.088, 5.442], [8.024, 4.979, 6.593], [0.051, 1.534, 16.671], [6.332, 4.751, 12.154], [7.929, 5.255, 11.816], [7.524, 7.674, 7.457], [7.779, 2.079, 6.001], [0.487, 0.898, 7.829], [6.883, 8.802, 9.76], [8.736, 5.467, 13.168], [7.997, 10.326, 7.709], [5.934, 3.531, 6.983], [3.774, 6.914, 6.413], [7.831, 2.884, 9.841], [3.643, 1.477, 13.768], [0.293, 6.1, 10.855], [7.532, 3.424, 6.925], [4.04, 3.496, 11.25], [3.947, 5.738, 9.164], [5.308, 9.598, 6.052], [4.627, 8.132, 5.701], [0.841, 7.464, 6.804], [4.285, 0.281, 5.635], [6.233, 3.157, 9.942], [10.142, 0.193, 11.088], [1.738, 10.089, 9.631], [2.955, 9.332, 15.308], [4.343, 5.45, 5.949], [10.331, 6.854, 9.465], [5.439, 4.183, 10.873], [8.463, 4.075, 10.797], [2.329, 6.262, 12.699], [2.901, 0.459, 14.928], [2.708, 5.798, 10.147], [10.198, 3.434, 19.269], [1.712, 0.873, 5.57], [1.742, 5.518, 11.391], [8.472, 1.391, 12.809], [3.468, 3.61, 23.131], [6.337, 8.859, 19.597], [2.374, 5.359, 21.47], [8.669, 8.856, 25.086], [1.092, 9.008, 19.615], [9.966, 3.605, 24.714], [2.054, 8.857, 23.613], [4.718, 3.605, 24.716], [6.189, 10.605, 23.324], [6.385, 1.666, 19.508], [7.532, 3.723, 15.603], [8.718, 7.104, 23.128], [8.938, 10.619, 21.021], [8.668, 1.858, 25.086], [9.965, 7.104, 24.714], [9.967, 10.604, 24.715], [7.302, 1.855, 23.61], [0.362, 6.962, 16.544], [3.341, 3.065, 16.906], [3.575, 3.589, 21.089], [9.026, 1.533, 17.365], [8.718, 10.604, 23.128], [3.42, 8.858, 25.089], [6.36, 5.552, 19.493], [7.668, 10.547, 19.412], [3.419, 5.362, 25.09], [2.053, 5.358, 23.614], [3.632, 7.129, 20.914], [5.075, 10.533, 19.336], [0.61, 5.355, 25.136], [3.419, 1.858, 25.088], [8.669, 5.357, 25.087], [0.94, 7.107, 23.325], [7.631, 7.112, 19.53], [8.719, 3.606, 23.128], [5.862, 8.854, 25.134], [9.988, 5.466, 20.822], [6.191, 3.605, 23.325], [10.119, 8.604, 20.941], [4.717, 10.604, 24.715], [0.995, 1.855, 19.821], [7.577, 8.907, 21.451], [5.861, 1.855, 25.137], [4.779, 5.16, 20.669], [0.94, 3.606, 23.327], [0.94, 10.607, 23.326], [7.304, 5.355, 23.61], [7.572, 1.822, 21.379], [2.052, 1.857, 23.614], [8.848, 7.069, 21.106], [0.039, 3.018, 15.955], [7.302, 8.856, 23.611], [3.765, 10.554, 21.021], [2.347, 8.942, 21.462], [4.855, 8.807, 21.171], [3.468, 10.606, 23.13], [4.716, 7.104, 24.714], [6.189, 7.105, 23.323], [3.469, 7.108, 23.13], [7.504, 5.33, 21.471], [2.406, 3.393, 19.52], [0.611, 8.856, 25.138], [7.442, 3.648, 19.429], [6.657, 8.692, 17.585], [8.902, 3.627, 20.972], [4.849, 2.031, 20.81], [2.201, 7.258, 19.545], [0.611, 1.855, 25.138], [0.095, 8.451, 17.959], [5.861, 5.354, 25.136], [5.011, 7.215, 19.225], [2.464, 10.64, 19.476], [5.227, 3.741, 16.143], [10.075, 1.952, 21.327], [9.293, 5.792, 17.109], [2.324, 1.787, 21.513], [3.568, 1.036, 17.555], [8.715, 3.751, 17.501], [8.641, 9.589, 16.791], [4.111, 8.602, 14.406], [8.104, 6.013, 15.159], [-0.129, 10.673, 19.618], [5.055, 0.789, 13.473], [1.266, 1.406, 17.709], [2.069, 4.279, 15.578], [3.567, 9.319, 16.823], [6.182, 9.547, 13.86], [6.314, 7.222, 14.883], [10.254, 0.396, 15.573], [5.064, 7.353, 16.781], [9.345, 7.894, 15.309], [7.432, 10.528, 15.292], [0.456, 7.537, 13.506], [6.116, 5.36, 17.529], [0.613, 5.851, 14.864], [4.494, 6.623, 13.499], [8.516, 1.826, 14.812], [1.211, 5.214, 19.408], [4.082, 5.62, 15.398], [5.708, 2.136, 17.733], [7.888, 9.504, 11.948], [3.756, 2.971, 14.36]]}, "run_times": ["melt and quench of 2 cells with the learned potential PET-MAD, 64 runs (174 atoms): 2,222 to 5,512 s each on 4 vCPUs (AMD EPYC, Intel Xeon).", "r²SCAN relaxation, 128 runs (174 atoms): 111 to 937 s each on 16 vCPUs (AMD EPYC, Intel Xeon).", "HSE06 single point, 4 runs (174 atoms): 446 to 554 s each on 16 vCPUs (AMD EPYC)."]}